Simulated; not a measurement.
{"series": "A molecule breaks one of a surface atom's bonds (the etchant: HF; the surface: β-Si₃N₄(0001) with 6.0 F and 6.0 NH per nm²; the site: 1; the bond: to *NH (a back bond); the atom's end groups: F; the atom's bonds to the solid: 3)", "what_changes": "the proton's relay", "about": "These values are gathered from the members' own records, and the series may have further members that aren't given here. A pair of members is compared in the methods that have both. The methods disagree on it if two put it in opposite orders, each by more than any stated margin, and it's otherwise too close to tell if one is within that margin. Signs are counted likewise. A percentage is null where the mean size is within the margin. Agreement between methods doesn't show that they're right.", "quantities": [{"quantity": "the barrier from the lowest earlier minimum on the surface to the saddle, in eV", "methods_and_checks": ["Plane-wave PAW DFT on slabs in VASP 6.6.1, with no zero-point terms. A learned potential proposed the structures, r²SCAN+rVV10 converged them, and any other method is a single point on those. Where 17 saddles from the same search were set against experiments, mostly for small molecules on silicon and metals, r²SCAN+rVV10's energy from the gas was off by 0.38 eV on average (70% of their mean size), and too low in 16. Against seven measured activation energies of eliminations from silanes, halodisilanes and germanes in the gas, r²SCAN+rVV10 with zero-point terms was off by 0.18 eV on average (8%), and missed our mark on the changes between like reactions (0.28 eV off, or about 100% of their mean size). On those molecules ωB97M-V (7%) and CCSD(T) (5%) met our marks. The highest step of one atom's removal didn't predict the measured activation energies of eight whole etches of Si and SiO₂, and missed our mark. Three of those, all by halogens or their atoms, had a stage for which no path to a stable product was found, and the other five were off by 0.8 eV on average (about 80%). These checks, and any counts of repeated searches, are from calculations in our DFT code, another code. The quickest 26 of 28 steps that were searched afresh in both codes had the same sort of outcome, though in one a search found only a part of the path. Their r²SCAN+rVV10 barriers and other energies differed by a mean 0.018 eV (under 2%), and by at most 0.05 eV but for two reaction energies (0.13 and 0.28 eV), whose searches probably found different products. The other 2 weren't compared. RPBE has no dispersion term, so can put a state that dispersion binds, as it does a large adsorbed molecule, far too high. The methods' agreement is therefore also counted without it. A value “on a cluster” is a hybrid's on the slab, corrected to the named method on a cluster that is cut from it, and so isn't independent of that hybrid's."], "members": [{"member": "HF", "note": "Its own record lists a doubt. The bond may stay as a dative one, so this is an addition across it.", "r²SCAN+rVV10": 0.92, "CCSD(T) on a cluster": 1.29, "HSE06-D3(BJ)": 1.14, "rev-vdW-DF2": 0.92, "RPBE": 1.39, "ωB97M-V on a cluster": 1.15}, {"member": "H₂O", "note": "Its own record lists a doubt. The bond may stay as a dative one, so this is an addition across it.", "r²SCAN+rVV10": 1.28, "CCSD(T) on a cluster": 1.56, "HSE06-D3(BJ)": 1.47, "rev-vdW-DF2": 1.32, "RPBE": 1.93, "ωB97M-V on a cluster": 1.46}, {"member": "NH₃", "note": "Its own record lists a doubt. The bond may stay as a dative one, so this is an addition across it.", "r²SCAN+rVV10": 1.16, "CCSD(T) on a cluster": 1.3, "HSE06-D3(BJ)": 1.25, "rev-vdW-DF2": 1.19, "RPBE": 1.63, "ωB97M-V on a cluster": 1.26}, {"member": "none", "note": "Its own record lists a doubt. The bond may stay as a dative one, so this is an addition across it.", "r²SCAN+rVV10": 1.25, "HSE06-D3(BJ)": 1.37, "rev-vdW-DF2": 1.2, "RPBE": 1.5}], "agreement": {"margin": 0.03, "all methods but CCSD(T) on a cluster and RPBE and ωB97M-V on a cluster": {"on_each_member's_sign": {"agree": 4, "disagree": 0}, "on_each_pair's_order": {"agree": 4, "disagree": 0, "too_close_to_tell": 2}}, "all methods": {"on_each_member's_sign": {"agree": 4, "disagree": 0}, "on_each_pair's_order": {"agree": 3, "disagree": 1, "too_close_to_tell": 2}}, "HSE06-D3(BJ) against r²SCAN+rVV10": {"on_each_member's_sign": {"agree": 4, "disagree": 0}, "on_each_pair's_order": {"agree": 5, "disagree": 0, "too_close_to_tell": 1}, "mean_difference": 0.155, "mean_absolute_difference_as_percent_of_the_mean_size": 13.4, "mean_absolute_difference_in_changes_between_members_as_percent_of_their_mean_size": 39.3}, "rev-vdW-DF2 against r²SCAN+rVV10": {"on_each_member's_sign": {"agree": 4, "disagree": 0}, "on_each_pair's_order": {"agree": 4, "disagree": 0, "too_close_to_tell": 2}, "mean_difference": 0.005, "mean_absolute_difference_as_percent_of_the_mean_size": 2.6, "mean_absolute_difference_in_changes_between_members_as_percent_of_their_mean_size": 25.6}, "RPBE against r²SCAN+rVV10": {"on_each_member's_sign": {"agree": 4, "disagree": 0}, "on_each_pair's_order": {"agree": 4, "disagree": 1, "too_close_to_tell": 1}, "mean_difference": 0.46, "mean_absolute_difference_as_percent_of_the_mean_size": 39.9, "mean_absolute_difference_in_changes_between_members_as_percent_of_their_mean_size": 102.6}, "CCSD(T) on a cluster against r²SCAN+rVV10": {"on_each_member's_sign": {"agree": 3, "disagree": 0}, "on_each_pair's_order": {"agree": 2, "disagree": 0, "too_close_to_tell": 1}, "mean_difference": 0.263, "mean_absolute_difference_as_percent_of_the_mean_size": 23.5, "mean_absolute_difference_in_changes_between_members_as_percent_of_their_mean_size": 63.9}, "ωB97M-V on a cluster against r²SCAN+rVV10": {"on_each_member's_sign": {"agree": 3, "disagree": 0}, "on_each_pair's_order": {"agree": 3, "disagree": 0}, "mean_difference": 0.17, "mean_absolute_difference_as_percent_of_the_mean_size": 15.2, "mean_absolute_difference_in_changes_between_members_as_percent_of_their_mean_size": 36.1}}}, {"quantity": "the largest rise on the whole way from the reactants to the products, any desorption included, in eV", "methods_and_checks": ["Plane-wave PAW DFT on slabs in VASP 6.6.1, with no zero-point terms. A learned potential proposed the structures, r²SCAN+rVV10 converged them, and any other method is a single point on those. Where 17 saddles from the same search were set against experiments, mostly for small molecules on silicon and metals, r²SCAN+rVV10's energy from the gas was off by 0.38 eV on average (70% of their mean size), and too low in 16. Against seven measured activation energies of eliminations from silanes, halodisilanes and germanes in the gas, r²SCAN+rVV10 with zero-point terms was off by 0.18 eV on average (8%), and missed our mark on the changes between like reactions (0.28 eV off, or about 100% of their mean size). On those molecules ωB97M-V (7%) and CCSD(T) (5%) met our marks. The highest step of one atom's removal didn't predict the measured activation energies of eight whole etches of Si and SiO₂, and missed our mark. Three of those, all by halogens or their atoms, had a stage for which no path to a stable product was found, and the other five were off by 0.8 eV on average (about 80%). These checks, and any counts of repeated searches, are from calculations in our DFT code, another code. The quickest 26 of 28 steps that were searched afresh in both codes had the same sort of outcome, though in one a search found only a part of the path. Their r²SCAN+rVV10 barriers and other energies differed by a mean 0.018 eV (under 2%), and by at most 0.05 eV but for two reaction energies (0.13 and 0.28 eV), whose searches probably found different products. The other 2 weren't compared. RPBE has no dispersion term, so can put a state that dispersion binds, as it does a large adsorbed molecule, far too high. The methods' agreement is therefore also counted without it. A value “on a cluster” is a hybrid's on the slab, corrected to the named method on a cluster that is cut from it, and so isn't independent of that hybrid's."], "members": [{"member": "HF", "note": "Its own record lists a doubt. The bond may stay as a dative one, so this is an addition across it.", "r²SCAN+rVV10": 0.92, "CCSD(T) on a cluster": 1.29, "HSE06-D3(BJ)": 1.14, "rev-vdW-DF2": 0.92, "RPBE": 1.39, "ωB97M-V on a cluster": 1.15}, {"member": "H₂O", "note": "Its own record lists a doubt. The bond may stay as a dative one, so this is an addition across it.", "r²SCAN+rVV10": 1.28, "CCSD(T) on a cluster": 1.56, "HSE06-D3(BJ)": 1.47, "rev-vdW-DF2": 1.32, "RPBE": 1.93, "ωB97M-V on a cluster": 1.46}, {"member": "NH₃", "note": "Its own record lists a doubt. The bond may stay as a dative one, so this is an addition across it. It includes the relay's own desorption.", "r²SCAN+rVV10": 1.43, "CCSD(T) on a cluster": 1.35, "HSE06-D3(BJ)": 1.46, "rev-vdW-DF2": 1.41, "RPBE": 1.63, "ωB97M-V on a cluster": 1.35}, {"member": "none", "note": "Its own record lists a doubt. The bond may stay as a dative one, so this is an addition across it.", "r²SCAN+rVV10": 1.25, "HSE06-D3(BJ)": 1.37, "rev-vdW-DF2": 1.2, "RPBE": 1.5}], "agreement": {"margin": 0.03, "all methods but CCSD(T) on a cluster and RPBE and ωB97M-V on a cluster": {"on_each_member's_sign": {"agree": 4, "disagree": 0}, "on_each_pair's_order": {"agree": 4, "disagree": 0, "too_close_to_tell": 2}}, "all methods": {"on_each_member's_sign": {"agree": 4, "disagree": 0}, "on_each_pair's_order": {"agree": 4, "disagree": 1, "too_close_to_tell": 1}}, "HSE06-D3(BJ) against r²SCAN+rVV10": {"on_each_member's_sign": {"agree": 4, "disagree": 0}, "on_each_pair's_order": {"agree": 4, "disagree": 0, "too_close_to_tell": 2}, "mean_difference": 0.14, "mean_absolute_difference_as_percent_of_the_mean_size": 11.5, "mean_absolute_difference_in_changes_between_members_as_percent_of_their_mean_size": 41.0}, "rev-vdW-DF2 against r²SCAN+rVV10": {"on_each_member's_sign": {"agree": 4, "disagree": 0}, "on_each_pair's_order": {"agree": 5, "disagree": 0, "too_close_to_tell": 1}, "mean_difference": -0.0075, "mean_absolute_difference_as_percent_of_the_mean_size": 2.3, "mean_absolute_difference_in_changes_between_members_as_percent_of_their_mean_size": 18.6}, "RPBE against r²SCAN+rVV10": {"on_each_member's_sign": {"agree": 4, "disagree": 0}, "on_each_pair's_order": {"agree": 4, "disagree": 1, "too_close_to_tell": 1}, "mean_difference": 0.392, "mean_absolute_difference_as_percent_of_the_mean_size": 32.2, "mean_absolute_difference_in_changes_between_members_as_percent_of_their_mean_size": 100.6}, "CCSD(T) on a cluster against r²SCAN+rVV10": {"on_each_member's_sign": {"agree": 3, "disagree": 0}, "on_each_pair's_order": {"agree": 2, "disagree": 1}, "mean_difference": 0.19, "mean_absolute_difference_as_percent_of_the_mean_size": 20.1, "mean_absolute_difference_in_changes_between_members_as_percent_of_their_mean_size": 88.2}, "ωB97M-V on a cluster against r²SCAN+rVV10": {"on_each_member's_sign": {"agree": 3, "disagree": 0}, "on_each_pair's_order": {"agree": 2, "disagree": 1}, "mean_difference": 0.11, "mean_absolute_difference_as_percent_of_the_mean_size": 13.5, "mean_absolute_difference_in_changes_between_members_as_percent_of_their_mean_size": 60.8}}}, {"quantity": "the saddle's energy from the gas, in eV", "methods_and_checks": ["Plane-wave PAW DFT on slabs in VASP 6.6.1, with no zero-point terms. A learned potential proposed the structures, r²SCAN+rVV10 converged them, and any other method is a single point on those. Where 17 saddles from the same search were set against experiments, mostly for small molecules on silicon and metals, r²SCAN+rVV10's energy from the gas was off by 0.38 eV on average (70% of their mean size), and too low in 16. Against seven measured activation energies of eliminations from silanes, halodisilanes and germanes in the gas, r²SCAN+rVV10 with zero-point terms was off by 0.18 eV on average (8%), and missed our mark on the changes between like reactions (0.28 eV off, or about 100% of their mean size). On those molecules ωB97M-V (7%) and CCSD(T) (5%) met our marks. The highest step of one atom's removal didn't predict the measured activation energies of eight whole etches of Si and SiO₂, and missed our mark. Three of those, all by halogens or their atoms, had a stage for which no path to a stable product was found, and the other five were off by 0.8 eV on average (about 80%). These checks, and any counts of repeated searches, are from calculations in our DFT code, another code. The quickest 26 of 28 steps that were searched afresh in both codes had the same sort of outcome, though in one a search found only a part of the path. Their r²SCAN+rVV10 barriers and other energies differed by a mean 0.018 eV (under 2%), and by at most 0.05 eV but for two reaction energies (0.13 and 0.28 eV), whose searches probably found different products. The other 2 weren't compared. RPBE has no dispersion term, so can put a state that dispersion binds, as it does a large adsorbed molecule, far too high. The methods' agreement is therefore also counted without it. A value “on a cluster” is a hybrid's on the slab, corrected to the named method on a cluster that is cut from it, and so isn't independent of that hybrid's."], "members": [{"member": "HF", "note": "Its own record lists a doubt. The bond may stay as a dative one, so this is an addition across it.", "r²SCAN+rVV10": 0.14, "CCSD(T) on a cluster": 0.68, "HSE06-D3(BJ)": 0.49, "rev-vdW-DF2": 0.27, "RPBE": 1.18, "ωB97M-V on a cluster": 0.49}, {"member": "H₂O", "note": "Its own record lists a doubt. The bond may stay as a dative one, so this is an addition across it.", "r²SCAN+rVV10": 0.21, "CCSD(T) on a cluster": 0.73, "HSE06-D3(BJ)": 0.56, "rev-vdW-DF2": 0.39, "RPBE": 1.59, "ωB97M-V on a cluster": 0.58}, {"member": "NH₃", "note": "Its own record lists a doubt. The bond may stay as a dative one, so this is an addition across it.", "r²SCAN+rVV10": -0.13, "CCSD(T) on a cluster": 0.29, "HSE06-D3(BJ)": 0.11, "rev-vdW-DF2": 0.01, "RPBE": 1.08, "ωB97M-V on a cluster": 0.19}, {"member": "none", "note": "Its own record lists a doubt. The bond may stay as a dative one, so this is an addition across it.", "r²SCAN+rVV10": 0.85, "CCSD(T) on a cluster": 1.21, "HSE06-D3(BJ)": 1.06, "rev-vdW-DF2": 0.88, "RPBE": 1.48, "ωB97M-V on a cluster": 1.08}], "agreement": {"margin": 0.03, "all methods but CCSD(T) on a cluster and RPBE and ωB97M-V on a cluster": {"on_each_member's_sign": {"agree": 3, "disagree": 1}, "on_each_pair's_order": {"agree": 6, "disagree": 0}}, "all methods": {"on_each_member's_sign": {"agree": 3, "disagree": 1}, "on_each_pair's_order": {"agree": 5, "disagree": 1}}, "HSE06-D3(BJ) against r²SCAN+rVV10": {"on_each_member's_sign": {"agree": 3, "disagree": 1}, "on_each_pair's_order": {"agree": 6, "disagree": 0}, "mean_difference": 0.288, "mean_absolute_difference_as_percent_of_the_mean_size": 86.5, "mean_absolute_difference_in_changes_between_members_as_percent_of_their_mean_size": 17.6}, "rev-vdW-DF2 against r²SCAN+rVV10": {"on_each_member's_sign": {"agree": 3, "disagree": 0, "too_close_to_tell": 1}, "on_each_pair's_order": {"agree": 6, "disagree": 0}, "mean_difference": 0.12, "mean_absolute_difference_as_percent_of_the_mean_size": 36.1, "mean_absolute_difference_in_changes_between_members_as_percent_of_their_mean_size": 15.3}, "CCSD(T) on a cluster against r²SCAN+rVV10": {"on_each_member's_sign": {"agree": 3, "disagree": 1}, "on_each_pair's_order": {"agree": 6, "disagree": 0}, "mean_difference": 0.46, "mean_absolute_difference_as_percent_of_the_mean_size": 138.3, "mean_absolute_difference_in_changes_between_members_as_percent_of_their_mean_size": 21.3}, "RPBE against r²SCAN+rVV10": {"on_each_member's_sign": {"agree": 3, "disagree": 1}, "on_each_pair's_order": {"agree": 5, "disagree": 1}, "mean_difference": 1.06, "mean_absolute_difference_as_percent_of_the_mean_size": 320.3, "mean_absolute_difference_in_changes_between_members_as_percent_of_their_mean_size": 80.4}, "ωB97M-V on a cluster against r²SCAN+rVV10": {"on_each_member's_sign": {"agree": 3, "disagree": 1}, "on_each_pair's_order": {"agree": 6, "disagree": 0}, "mean_difference": 0.318, "mean_absolute_difference_as_percent_of_the_mean_size": 95.5, "mean_absolute_difference_in_changes_between_members_as_percent_of_their_mean_size": 15.0}}}, {"quantity": "the adsorption energy, in eV", "methods_and_checks": ["Plane-wave PAW DFT on slabs in VASP 6.6.1, with no zero-point terms. A learned potential proposed the structures, r²SCAN+rVV10 converged them, and any other method is a single point on those. Where 17 saddles from the same search were set against experiments, mostly for small molecules on silicon and metals, r²SCAN+rVV10's energy from the gas was off by 0.38 eV on average (70% of their mean size), and too low in 16. Against seven measured activation energies of eliminations from silanes, halodisilanes and germanes in the gas, r²SCAN+rVV10 with zero-point terms was off by 0.18 eV on average (8%), and missed our mark on the changes between like reactions (0.28 eV off, or about 100% of their mean size). On those molecules ωB97M-V (7%) and CCSD(T) (5%) met our marks. The highest step of one atom's removal didn't predict the measured activation energies of eight whole etches of Si and SiO₂, and missed our mark. Three of those, all by halogens or their atoms, had a stage for which no path to a stable product was found, and the other five were off by 0.8 eV on average (about 80%). These checks, and any counts of repeated searches, are from calculations in our DFT code, another code. The quickest 26 of 28 steps that were searched afresh in both codes had the same sort of outcome, though in one a search found only a part of the path. Their r²SCAN+rVV10 barriers and other energies differed by a mean 0.018 eV (under 2%), and by at most 0.05 eV but for two reaction energies (0.13 and 0.28 eV), whose searches probably found different products. The other 2 weren't compared. RPBE has no dispersion term, so can put a state that dispersion binds, as it does a large adsorbed molecule, far too high. The methods' agreement is therefore also counted without it. A value “on a cluster” is a hybrid's on the slab, corrected to the named method on a cluster that is cut from it, and so isn't independent of that hybrid's."], "members": [{"member": "HF", "note": "Its own record lists a doubt. The bond may stay as a dative one, so this is an addition across it.", "r²SCAN+rVV10": -0.77, "CCSD(T) on a cluster": -0.62, "HSE06-D3(BJ)": -0.65, "rev-vdW-DF2": -0.65, "RPBE": -0.21, "ωB97M-V on a cluster": -0.65}, {"member": "H₂O", "note": "Its own record lists a doubt. The bond may stay as a dative one, so this is an addition across it.", "r²SCAN+rVV10": -1.07, "CCSD(T) on a cluster": -0.82, "HSE06-D3(BJ)": -0.91, "rev-vdW-DF2": -0.93, "RPBE": -0.34, "ωB97M-V on a cluster": -0.88}, {"member": "NH₃", "note": "Its own record lists a doubt. The bond may stay as a dative one, so this is an addition across it.", "r²SCAN+rVV10": -1.29, "CCSD(T) on a cluster": -1.01, "HSE06-D3(BJ)": -1.14, "rev-vdW-DF2": -1.18, "RPBE": -0.55, "ωB97M-V on a cluster": -1.07}, {"member": "none", "note": "Its own record lists a doubt. The bond may stay as a dative one, so this is an addition across it.", "r²SCAN+rVV10": -0.39, "HSE06-D3(BJ)": -0.31, "rev-vdW-DF2": -0.32, "RPBE": -0.02}], "agreement": {"margin": 0.03, "all methods but CCSD(T) on a cluster and RPBE and ωB97M-V on a cluster": {"on_each_member's_sign": {"agree": 4, "disagree": 0}, "on_each_pair's_order": {"agree": 6, "disagree": 0}}, "all methods": {"on_each_member's_sign": {"agree": 3, "disagree": 0, "too_close_to_tell": 1}, "on_each_pair's_order": {"agree": 6, "disagree": 0}}, "HSE06-D3(BJ) against r²SCAN+rVV10": {"on_each_member's_sign": {"agree": 4, "disagree": 0}, "on_each_pair's_order": {"agree": 6, "disagree": 0}, "mean_difference": 0.128, "mean_absolute_difference_as_percent_of_the_mean_size": 14.5, "mean_absolute_difference_in_changes_between_members_as_percent_of_their_mean_size": 9.0}, "rev-vdW-DF2 against r²SCAN+rVV10": {"on_each_member's_sign": {"agree": 4, "disagree": 0}, "on_each_pair's_order": {"agree": 6, "disagree": 0}, "mean_difference": 0.11, "mean_absolute_difference_as_percent_of_the_mean_size": 12.5, "mean_absolute_difference_in_changes_between_members_as_percent_of_their_mean_size": 7.3}, "RPBE against r²SCAN+rVV10": {"on_each_member's_sign": {"agree": 3, "disagree": 0, "too_close_to_tell": 1}, "on_each_pair's_order": {"agree": 6, "disagree": 0}, "mean_difference": 0.6, "mean_absolute_difference_as_percent_of_the_mean_size": 68.2, "mean_absolute_difference_in_changes_between_members_as_percent_of_their_mean_size": 42.7}, "CCSD(T) on a cluster against r²SCAN+rVV10": {"on_each_member's_sign": {"agree": 3, "disagree": 0}, "on_each_pair's_order": {"agree": 3, "disagree": 0}, "mean_difference": 0.227, "mean_absolute_difference_as_percent_of_the_mean_size": 21.7, "mean_absolute_difference_in_changes_between_members_as_percent_of_their_mean_size": 25.0}, "ωB97M-V on a cluster against r²SCAN+rVV10": {"on_each_member's_sign": {"agree": 3, "disagree": 0}, "on_each_pair's_order": {"agree": 3, "disagree": 0}, "mean_difference": 0.177, "mean_absolute_difference_as_percent_of_the_mean_size": 16.9, "mean_absolute_difference_in_changes_between_members_as_percent_of_their_mean_size": 19.2}}}, {"quantity": "the reaction energy, in eV", "methods_and_checks": ["Plane-wave PAW DFT on slabs in VASP 6.6.1, with no zero-point terms. A learned potential proposed the structures, r²SCAN+rVV10 converged them, and any other method is a single point on those. Where 17 saddles from the same search were set against experiments, mostly for small molecules on silicon and metals, r²SCAN+rVV10's energy from the gas was off by 0.38 eV on average (70% of their mean size), and too low in 16. Against seven measured activation energies of eliminations from silanes, halodisilanes and germanes in the gas, r²SCAN+rVV10 with zero-point terms was off by 0.18 eV on average (8%), and missed our mark on the changes between like reactions (0.28 eV off, or about 100% of their mean size). On those molecules ωB97M-V (7%) and CCSD(T) (5%) met our marks. The highest step of one atom's removal didn't predict the measured activation energies of eight whole etches of Si and SiO₂, and missed our mark. Three of those, all by halogens or their atoms, had a stage for which no path to a stable product was found, and the other five were off by 0.8 eV on average (about 80%). These checks, and any counts of repeated searches, are from calculations in our DFT code, another code. The quickest 26 of 28 steps that were searched afresh in both codes had the same sort of outcome, though in one a search found only a part of the path. Their r²SCAN+rVV10 barriers and other energies differed by a mean 0.018 eV (under 2%), and by at most 0.05 eV but for two reaction energies (0.13 and 0.28 eV), whose searches probably found different products. The other 2 weren't compared. RPBE has no dispersion term, so can put a state that dispersion binds, as it does a large adsorbed molecule, far too high. The methods' agreement is therefore also counted without it. A value “on a cluster” is a hybrid's on the slab, corrected to the named method on a cluster that is cut from it, and so isn't independent of that hybrid's. A relay comes back unchanged, so it can't change this energy. Any differences here only show which forms of the surface and the product each case's search found."], "members": [{"member": "HF", "note": "Its own record lists a doubt. The bond may stay as a dative one, so this is an addition across it.", "r²SCAN+rVV10": 0.14, "CCSD(T) on a cluster": 0.34, "HSE06-D3(BJ)": 0.32, "rev-vdW-DF2": 0.23, "RPBE": 0.78, "ωB97M-V on a cluster": 0.28}, {"member": "H₂O", "note": "Its own record lists a doubt. The bond may stay as a dative one, so this is an addition across it.", "r²SCAN+rVV10": 0.14, "CCSD(T) on a cluster": 0.34, "HSE06-D3(BJ)": 0.32, "rev-vdW-DF2": 0.23, "RPBE": 0.77, "ωB97M-V on a cluster": 0.28}, {"member": "NH₃", "note": "Its own record lists a doubt. The bond may stay as a dative one, so this is an addition across it.", "r²SCAN+rVV10": 0.14, "CCSD(T) on a cluster": 0.34, "HSE06-D3(BJ)": 0.32, "rev-vdW-DF2": 0.23, "RPBE": 0.78, "ωB97M-V on a cluster": 0.28}, {"member": "none", "note": "Its own record lists a doubt. The bond may stay as a dative one, so this is an addition across it.", "r²SCAN+rVV10": 0.14, "CCSD(T) on a cluster": 0.34, "HSE06-D3(BJ)": 0.32, "rev-vdW-DF2": 0.23, "RPBE": 0.77, "ωB97M-V on a cluster": 0.28}], "agreement": {"margin": 0.03, "all methods but CCSD(T) on a cluster and RPBE and ωB97M-V on a cluster": {"on_each_member's_sign": {"agree": 4, "disagree": 0}, "on_each_pair's_order": {"agree": 0, "disagree": 0, "too_close_to_tell": 6}}, "all methods": {"on_each_member's_sign": {"agree": 4, "disagree": 0}, "on_each_pair's_order": {"agree": 0, "disagree": 0, "too_close_to_tell": 6}}, "HSE06-D3(BJ) against r²SCAN+rVV10": {"on_each_member's_sign": {"agree": 4, "disagree": 0}, "on_each_pair's_order": {"agree": 0, "disagree": 0, "too_close_to_tell": 6}, "mean_difference": 0.18, "mean_absolute_difference_as_percent_of_the_mean_size": 128.6, "mean_absolute_difference_in_changes_between_members_as_percent_of_their_mean_size": null}, "rev-vdW-DF2 against r²SCAN+rVV10": {"on_each_member's_sign": {"agree": 4, "disagree": 0}, "on_each_pair's_order": {"agree": 0, "disagree": 0, "too_close_to_tell": 6}, "mean_difference": 0.09, "mean_absolute_difference_as_percent_of_the_mean_size": 64.3, "mean_absolute_difference_in_changes_between_members_as_percent_of_their_mean_size": null}, "CCSD(T) on a cluster against r²SCAN+rVV10": {"on_each_member's_sign": {"agree": 4, "disagree": 0}, "on_each_pair's_order": {"agree": 0, "disagree": 0, "too_close_to_tell": 6}, "mean_difference": 0.2, "mean_absolute_difference_as_percent_of_the_mean_size": 142.9, "mean_absolute_difference_in_changes_between_members_as_percent_of_their_mean_size": null}, "RPBE against r²SCAN+rVV10": {"on_each_member's_sign": {"agree": 4, "disagree": 0}, "on_each_pair's_order": {"agree": 0, "disagree": 0, "too_close_to_tell": 6}, "mean_difference": 0.635, "mean_absolute_difference_as_percent_of_the_mean_size": 453.6, "mean_absolute_difference_in_changes_between_members_as_percent_of_their_mean_size": null}, "ωB97M-V on a cluster against r²SCAN+rVV10": {"on_each_member's_sign": {"agree": 4, "disagree": 0}, "on_each_pair's_order": {"agree": 0, "disagree": 0, "too_close_to_tell": 6}, "mean_difference": 0.14, "mean_absolute_difference_as_percent_of_the_mean_size": 100.0, "mean_absolute_difference_in_changes_between_members_as_percent_of_their_mean_size": null}}}]}